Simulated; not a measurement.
{"formula": "LiTlO", "space_group": "Pmmn", "property": "spin–orbit splittings at the band edges", "method": {"name": "r²SCAN with spin–orbit coupling", "program": "dft", "known_error": "In our tests on 11 semiconductors with no atom heavier than tellurium, r²SCAN's split-off energies were typically 5% under the measured ones (in Carrier and Wei, arXiv:cond-mat/0403409), while its gaps are usually too narrow, and its spin splittings have had only one test against measurement (Sakano et al., arXiv:1205.3005)."}, "notes": ["The bands, and so the gap, were made self-consistent with spin–orbit coupling, with no atom moved.", "The crystal has an inversion, which with time reversal keeps every level twofold, so no band's spins are split.", "Coordinates of k are in the reciprocal axes of the conventional cell."], "caution": "The crystal's structure or ground state is in some doubt; see the notes after the results.", "structure": {"origin_choice": 2, "cell": {"a": 3.31, "b": 3.521, "c": 8.375}, "sites": [["Li", "2a", 0.25, 0.25, 0.0258], ["Tl", "2a", 0.25, 0.25, 0.6812], ["O", "2b", 0.25, 0.75, 0.1155]], "relaxed_in": "r²SCAN+rVV10", "starting_structure": "a calculated one from the Open Quantum Materials Database"}, "values": {"r²SCAN_gap_without_the_coupling_eV": 0.93, "r²SCAN_gap_with_the_coupling_eV": 0.91, "valence_top_at": "near k = (0, 0.06, 0)", "conduction_bottom_at": "near k = (0, 0.43, 0)", "valence_spin_splitting_meV": 0, "valence_spin_splitting_coefficient_α_eV_Å": 0, "conduction_spin_splitting_meV": 0, "conduction_spin_splitting_coefficient_α_eV_Å": 0}, "ground_state": {"method": "r²SCAN+rVV10", "program": "dft", "energy_above_hull_meV_per_atom": 20, "magnetic_order": "none"}, "notes_on_the_results": {"notes": ["Without the coupling, neither edge is a threefold level that lies clear of the other bands, so no split-off energy is given.", "The remaining notes are on the crystal's structure and ground state.", "At its size, the gap in r²SCAN+rVV10 is typically 20 to 40% too narrow, by our tests, and can be under half the real one."]}, "run_times": {"this_property": ["r²SCAN single point, 2 runs (6 atoms): 7 s (100 k-points) and 9 s (384 k-points) on 4 vCPUs (Intel Xeon).", "r²SCAN single point with band energies, 3 runs (6 atoms, 100 k-points): from 8 s (bands at 16 k-points) to 10 s (bands at 46 k-points) on 4 vCPUs (Intel Xeon), summing to 27 s.", "r²SCAN+SOC single point with band energies (6 atoms, 100 k-points, with a search for the band edges over many further k-points): 7 s on 16 vCPUs (Intel Xeon).", "Together these used 4.7 vCPU-minutes."]}}